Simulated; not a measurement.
{"material": "amorphous SiO₂/largely crystalline HfO₂ with an oxide layer of 50% Ba and 50% Sr", "family": "dipole layers between amorphous silica and largely crystalline hafnia", "design": {"dopant": "Ba", "codopant": "Sr", "share": 50}, "added_cations_1e14_per_cm2": {"Ba": 3.63, "Sr": 3.63}, "method": "Learned potentials made this structure. NEP89 quenched the two films, and PET-MAD relaxed them, and then, with every mass set to 25 u, melted the middle of the stack at 5000 K, held it at 3200 K for 4.5 ps, cooled it to 1400 K in 9 ps and then to 100 K, and relaxed it. r²SCAN at 500 eV (PAW, Γ point, dipole correction) then relaxed it for up to 12 steps, towards 0.12 eV/Å. Atoms tagged 0 stayed where the potentials put them, and those tagged 2 moved as one body. The undoped stacks' and crystalline oxides' values were calculated beforehand in the DFT code, with the same PAW files. A threshold shift is the vacuum step of a blank, which is the same stack with a layer of HfO₂, less this stack's.", "check_against_measurements": "This method missed its check: for six elements, differences between mean shifts were 0.32 V off, where 0.25 was allowed and predicting no change gives 0.44. That supports a large change's direction, and not its size. The other quantities are unchecked. No measured shift was compared for Ba. Measured with Sr alone, in other stacks: the most negative of five caps of unknown dose (Kirsch et al., Applied Physics Letters, 2008), whose shifts were 0.25 to 0.6 V in size (Sivasubramani et al., VLSI Symposium 2007).", "limits": "There is no silicon channel, gate metal or fixed charge, and the layer was put at the interface by hand. The potentials have no explicit long-range electrostatics. PET-MAD's energies favour large dipoles more than r²SCAN's do, so it probably exaggerates differences between layers. The slab's free faces can set its gap. The melt's height is fixed by an assumed volume for each oxide, which the added thickness mostly repeats.", "note": "This is one small glass. Its step scatters from glass to glass by 0.6 to 1.2 V, depending on the layer, so only the mean of many is a prediction. A state's shares are as the DFT code divides it among the atoms, and another division would give other shares.", "zero_of_the_shifts": "The blank only adds HfO₂ to HfO₂, which should shift nothing, yet its vacuum step lies 0.26 ± 0.05 V from that of the stack with no layer, for an unknown cause. So the zero of these shifts is unsure by about that much, and those from the blank were mostly more negative than the measured ones.", "threshold_shift_of_all_cells_V": {"mean": -1.174, "standard_error": 0.09, "cells": 127, "mean_from_the_stack_with_no_layer": -0.912}, "r2SCAN": {"vacuum_step_hafnia_less_silica_eV": -0.278, "slab_gap_eV": 3.834, "highest_filled_state_shares": {"O": 0.95, "Si": 0.0, "Hf": 0.03, "Sr": 0.01, "Ba": 0.01}, "lowest_empty_state_shares": {"O": 0.66, "Si": 0.16, "Hf": 0.02, "Sr": 0.08, "Ba": 0.08}, "threshold_shift_V": -1.314, "largest_force_left_eV_per_angstrom": 0.113, "dopants": {"Ba": {"effective_coordination_number": 4.87, "oxygen_bond_angstrom": 2.694, "share_of_its_oxygens_on_Si": 0.5, "share_of_its_oxygens_on_Hf": 0.56}, "Sr": {"effective_coordination_number": 4.44, "oxygen_bond_angstrom": 2.427, "share_of_its_oxygens_on_Si": 0.24, "share_of_its_oxygens_on_Hf": 0.82}}, "Si_O_Si_bridges": 44, "oxygens_on_one_Si": 8, "O_O_bonds": 0}, "structure_from_the_learned_potentials": {"cell_angstrom": [10.5, 10.5, 29.0], "elements": "O O O Si O Si O Si O O O Si Si O Si O Si O O Si O O O Si Si O O O Si Si O Si O Si O Si O Si O Si O O Si O Si O O O O Si O O O O O O O O O O Si O Si O Si O O O O O Si O O O O O Hf O Hf Hf Hf Hf O O O O Hf O O Hf O O Hf O O Hf O O Hf O O O Hf O O O O Hf O Hf Hf O O O Hf O Hf O Hf O Hf O O Hf O O O O O O O O O O Hf Hf O Hf O Hf O O Hf O O Sr Ba Ba O Ba O Ba Sr O O O O Sr Sr O", "tags": "0001011001011100000101101101110001101010100110110100101011000011010100011111211122112121222222122211211121212212221112121112222121121121221221121111111111111111", "positions_angstrom": [[5.747, 2.725, 7.418], [1.735, 3.892, 5.449], [0.318, 4.396, 7.595], [6.415, 2.905, 8.865], [6.294, 5.914, 7.278], [5.524, 4.279, 11.541], [1.841, 3.674, 9.658], [0.259, 4.372, 5.968], [9.318, 0.576, 5.187], [9.137, 6.71, 11.728], [5.131, 6.697, 5.182], [8.949, 0.812, 11.128], [1.018, 4.806, 8.982], [2.151, 4.082, 12.904], [8.843, 1.992, 5.847], [10.344, 5.91, 5.565], [7.461, 5.685, 8.38], [9.013, 8.357, 5.827], [1.593, 8.544, 7.551], [6.456, 0.039, 10.122], [6.5, 4.325, 5.227], [5.722, 9.246, 9.471], [2.105, 1.036, 12.826], [5.953, 2.95, 5.828], [1.727, 7.768, 8.981], [6.759, 7.748, 12.187], [3.918, 0.04, 8.414], [10.272, 5.314, 9.943], [0.066, 6.574, 10.904], [4.283, 8.97, 8.74], [9.634, 3.344, 5.358], [9.035, 6.769, 6.029], [1.346, 0.962, 8.22], [2.696, 5.537, 12.541], [6.556, 0.717, 13.814], [6.416, 5.857, 5.648], [0.444, 7.91, 9.999], [2.049, 9.017, 6.069], [6.802, 1.352, 9.205], [10.226, 0.905, 8.25], [7.258, 6.535, 9.743], [4.352, 7.884, 7.52], [3.193, 3.701, 6.177], [1.902, 6.191, 8.72], [7.492, 6.633, 11.359], [0.735, 9.336, 5.211], [3.086, 8.4, 9.692], [6.904, 5.108, 11.828], [9.304, 1.963, 7.416], [6.41, 1.546, 12.493], [8.743, 6.346, 7.602], [9.842, 10.011, 7.524], [3.165, 6.574, 13.659], [4.4, 3.028, 5.264], [7.907, 10.099, 10.745], [3.531, 5.275, 6.658], [5.458, 3.484, 10.082], [4.14, 5.11, 11.652], [7.236, 1.981, 5.512], [2.794, 10.474, 6.176], [9.833, 9.723, 5.924], [7.792, 6.409, 5.074], [0.682, 0.665, 13.442], [5.564, 2.989, 12.602], [3.943, 6.858, 6.284], [9.803, 1.148, 9.806], [7.516, 4.09, 8.697], [1.401, 6.31, 11.792], [2.828, 7.73, 5.471], [3.059, 2.506, 7.299], [2.815, 0.906, 7.529], [5.553, 0.653, 11.357], [0.751, 10.432, 18.573], [5.924, 0.679, 18.965], [6.444, 8.103, 15.563], [0.482, 7.827, 18.276], [0.484, 5.591, 23.496], [2.168, 9.379, 16.518], [9.218, 4.133, 18.657], [0.3, 1.483, 19.806], [2.235, 8.255, 22.391], [7.483, 5.592, 23.496], [0.39, 5.154, 18.082], [9.241, 2.823, 20.327], [7.484, 6.844, 21.912], [3.506, 10.374, 19.125], [9.233, 8.255, 22.394], [5.771, 2.805, 20.36], [7.481, 4.12, 22.108], [5.73, 3.004, 22.398], [0.482, 9.37, 22.108], [9.232, 4.444, 23.923], [7.484, 0.339, 23.502], [7.481, 1.593, 21.92], [5.778, 7.991, 20.245], [0.483, 0.338, 23.502], [5.738, 9.692, 23.923], [2.233, 4.442, 23.926], [2.031, 3.635, 17.933], [2.135, 2.403, 20.139], [7.486, 9.373, 22.105], [7.889, 5.548, 17.956], [7.474, 6.752, 19.735], [7.73, 2.816, 18.154], [5.728, 1.636, 23.874], [7.743, 8.059, 18.09], [2.231, 6.884, 23.864], [0.624, 6.43, 19.76], [5.733, 6.887, 23.866], [3.982, 5.591, 23.494], [7.653, 6.656, 16.214], [3.98, 4.118, 22.106], [9.231, 9.69, 23.926], [9.234, 1.634, 23.874], [0.782, 0.322, 16.271], [9.208, 8.058, 20.271], [2.311, 9.004, 18.498], [2.23, 1.632, 23.877], [9.417, 9.193, 18.524], [5.73, 4.446, 23.92], [4.157, 1.654, 19.711], [9.264, 6.701, 15.141], [0.132, 2.662, 18.226], [2.231, 3.001, 22.401], [0.483, 6.843, 21.911], [3.983, 6.844, 21.91], [2.235, 9.689, 23.921], [6.978, 4.988, 15.426], [9.235, 6.885, 23.868], [8.959, 0.316, 19.636], [2.193, 7.917, 20.292], [0.483, 1.591, 21.919], [2.426, 5.349, 19.582], [3.758, 7.589, 18.117], [9.231, 3.004, 22.4], [4.073, 6.574, 19.817], [3.98, 1.592, 21.919], [5.736, 8.255, 22.392], [9.253, 5.517, 20.12], [3.985, 0.339, 23.501], [3.988, 9.371, 22.107], [9.456, 9.975, 16.645], [7.395, 1.673, 19.743], [0.483, 4.118, 22.109], [1.968, 1.858, 16.726], [2.938, 2.417, 11.101], [8.755, 4.226, 13.949], [8.493, 9.279, 14.177], [2.572, 4.576, 16.339], [4.798, 8.527, 13.566], [5.73, 5.586, 19.421], [1.391, 6.815, 15.78], [2.787, 2.801, 14.739], [7.909, 1.945, 11.796], [0.209, 1.758, 14.573], [3.928, 2.95, 18.262], [9.971, 0.413, 12.303], [5.838, 4.116, 17.497], [5.589, 9.175, 17.824], [0.667, 9.82, 14.36]]}, "structure_after_r2SCAN": {"cell_angstrom": [10.5, 10.5, 29.0], "elements": "O O O Si O Si O Si O O O Si Si O Si O Si O O Si O O O Si Si O O O Si Si O Si O Si O Si O Si O Si O O Si O Si O O O O Si O O O O O O O O O O Si O Si O Si O O O O O Si O O O O O Hf O Hf Hf Hf Hf O O O O Hf O O Hf O O Hf O O Hf O O Hf O O O Hf O O O O Hf O Hf Hf O O O Hf O Hf O Hf O Hf O O Hf O O O O O O O O O O Hf Hf O Hf O Hf O O Hf O O Sr Ba Ba O Ba O Ba Sr O O O O Sr Sr O", "tags": "0001011001011100000101101101110001101010100110110100101011000011010100011111211122112121222222122211211121212212221112121112222121121121221221121111111111111111", "positions_angstrom": [[5.747, 2.725, 7.418], [1.735, 3.892, 5.449], [0.318, 4.396, 7.595], [6.448, 2.87, 8.855], [6.294, 5.914, 7.278], [5.566, 4.131, 11.548], [1.959, 3.672, 9.587], [0.259, 4.372, 5.968], [9.318, 0.576, 5.187], [9.177, 6.604, 11.723], [5.131, 6.697, 5.182], [8.981, 0.626, 11.105], [1.078, 4.788, 8.96], [2.16, 3.806, 12.802], [8.843, 1.992, 5.847], [10.344, 5.91, 5.565], [7.461, 5.685, 8.38], [9.013, 8.357, 5.827], [1.593, 8.544, 7.551], [6.504, -0.021, 10.038], [6.5, 4.325, 5.227], [5.751, 9.209, 9.378], [2.108, 0.725, 12.625], [5.953, 2.95, 5.828], [1.736, 7.753, 8.987], [6.792, 7.593, 12.234], [3.918, 0.04, 8.414], [10.336, 5.244, 9.939], [0.123, 6.479, 10.932], [4.284, 8.966, 8.729], [9.634, 3.344, 5.358], [9.035, 6.769, 6.029], [1.346, 0.962, 8.22], [2.714, 5.28, 12.525], [6.537, 0.512, 13.787], [6.416, 5.857, 5.648], [0.491, 7.84, 10.049], [2.049, 9.017, 6.069], [6.859, 1.312, 9.144], [10.226, 0.905, 8.25], [7.276, 6.506, 9.756], [4.352, 7.884, 7.52], [3.193, 3.701, 6.177], [1.924, 6.19, 8.676], [7.528, 6.506, 11.373], [0.735, 9.336, 5.211], [3.091, 8.402, 9.685], [6.957, 4.96, 11.783], [9.304, 1.963, 7.416], [6.438, 1.366, 12.483], [8.743, 6.346, 7.602], [9.842, 10.011, 7.524], [3.171, 6.212, 13.731], [4.4, 3.028, 5.264], [7.944, 9.968, 10.606], [3.531, 5.275, 6.658], [5.477, 3.377, 10.072], [4.184, 4.956, 11.665], [7.236, 1.981, 5.512], [2.794, 10.474, 6.176], [9.833, 9.723, 5.924], [7.792, 6.409, 5.074], [0.74, 0.299, 13.33], [5.634, 2.83, 12.582], [3.943, 6.858, 6.284], [9.831, 1.108, 9.817], [7.516, 4.09, 8.697], [1.46, 6.147, 11.797], [2.828, 7.73, 5.471], [3.059, 2.506, 7.299], [2.815, 0.906, 7.529], [5.609, 0.557, 11.282], [0.886, 9.737, 18.47], [6.043, 0.044, 18.769], [6.551, 7.621, 15.493], [0.602, 7.139, 18.137], [0.6, 4.844, 23.36], [2.264, 8.728, 16.376], [9.336, 3.437, 18.51], [0.409, 0.789, 19.673], [2.351, 7.508, 22.256], [7.598, 4.845, 23.36], [0.505, 4.462, 17.96], [9.36, 2.12, 20.177], [7.6, 6.097, 21.777], [3.648, 9.674, 18.993], [9.349, 7.508, 22.259], [5.898, 2.093, 20.23], [7.597, 3.373, 21.973], [5.846, 2.257, 22.263], [0.598, 8.623, 21.973], [9.347, 3.697, 23.788], [7.6, -0.408, 23.366], [7.597, 0.846, 21.785], [5.892, 7.261, 20.104], [0.599, -0.409, 23.367], [5.854, 8.945, 23.788], [2.349, 3.695, 23.79], [2.166, 2.967, 17.848], [2.248, 1.692, 19.99], [7.602, 8.626, 21.969], [8.033, 4.874, 17.781], [7.588, 6.03, 19.596], [7.858, 2.128, 18.009], [5.844, 0.889, 23.739], [7.86, 7.386, 17.977], [2.347, 6.137, 23.728], [0.71, 5.748, 19.638], [5.849, 6.14, 23.73], [4.098, 4.844, 23.359], [7.713, 6.1, 16.107], [4.095, 3.371, 21.97], [9.347, 8.943, 23.791], [9.35, 0.887, 23.739], [0.938, -0.283, 16.163], [9.36, 7.325, 20.121], [2.437, 8.316, 18.372], [2.346, 0.885, 23.741], [9.546, 8.507, 18.394], [5.846, 3.699, 23.785], [4.282, 0.972, 19.578], [9.302, 6.154, 15.021], [0.26, 1.944, 18.063], [2.347, 2.254, 22.265], [0.598, 6.096, 21.775], [4.099, 6.097, 21.775], [2.351, 8.942, 23.786], [7.006, 4.486, 15.258], [9.351, 6.138, 23.732], [9.07, -0.385, 19.502], [2.304, 7.214, 20.147], [0.599, 0.844, 21.783], [2.528, 4.649, 19.46], [3.856, 6.89, 17.973], [9.347, 2.256, 22.264], [4.184, 5.855, 19.671], [4.096, 0.845, 21.783], [5.852, 7.508, 22.256], [9.347, 4.796, 19.989], [4.101, -0.408, 23.366], [4.103, 8.624, 21.972], [9.602, 9.347, 16.53], [7.515, 0.985, 19.603], [0.599, 3.371, 21.973], [2.176, 1.212, 16.576], [2.924, 2.228, 10.983], [8.857, 3.818, 13.794], [8.542, 8.853, 14.116], [2.699, 3.956, 16.276], [4.771, 8.139, 13.723], [5.845, 4.885, 19.23], [1.444, 6.147, 15.761], [2.814, 2.341, 14.584], [7.962, 1.747, 11.814], [0.311, 1.346, 14.508], [4.068, 2.316, 18.171], [9.972, 0.095, 12.243], [5.976, 3.404, 17.287], [5.698, 8.495, 17.786], [0.79, 9.415, 14.185]]}, "run_times": ["melt and quench of 2 cells with the learned potential PET-MAD, 64 runs (160 atoms): 2,020 to 5,320 s each on 4 vCPUs (AMD EPYC, Intel Xeon).", "r²SCAN relaxation, 127 runs (160 atoms): 115 to 1,219 s each on 16 vCPUs (AMD EPYC, Intel Xeon).", "HSE06 single point, 4 runs (160 atoms): 393 to 486 s each on 16 vCPUs (AMD EPYC)."]}